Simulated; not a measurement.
{"series": "OC(O)CC(O)O* → CC(O)O* + CO2*, on the clean faces of conductors", "what_changes": "the face", "about": "These values are gathered from the members' own records, and the series may have further members that aren't given here. A pair of members is compared in the methods that have both. The methods disagree on it if two put it in opposite orders, each by more than any stated margin, and it's otherwise too close to tell if one is within that margin. Signs are counted likewise. A percentage is null where the mean size is within the margin. Agreement between methods doesn't show that they're right.", "quantities": [{"quantity": "the reaction's energy, in eV", "methods_and_checks": ["Plane-wave PAW DFT. rev-vdW-DF2 made the structures and vibrations, from starts that learned potentials proposed, and r²SCAN+rVV10, optB88-vdW and RPBE are single points on those structures. optB88-vdW is close kin to rev-vdW-DF2, so their agreement shows little, and RPBE has no dispersion, so it binds large fragments too weakly. A star marks what is adsorbed. Each fragment is alone in its cell on a clean face, where a film that grows is crowded and rough. Energies are electronic, with no zero-point energy unless they say so. Against 9 binding energies of H, O and small molecules on Ru, Rh and Ir, derived from measurements, the mean absolute error was 0.33 eV (29% of the mean size) in rev-vdW-DF2, 0.49 (43%) in r²SCAN+rVV10, 0.33 (29%) in optB88-vdW and 0.29 (25%) in RPBE. In rev-vdW-DF2, all of them were too strong. RPBE's error is mostly that of NH₃ and two alkanes, which it binds too weakly or not at all. In rev-vdW-DF2, 7 differences between them of over 0.2 eV (0.61 on average) were 25% off, and 100% had the right sign. So rev-vdW-DF2 missed our pass mark (0.2 eV and 25%, with differences under 50% off and 85% right in sign). Trends between faces are barely tested. No measured case had a halogen, a precursor or a large ligand, or was on Mo or a compound. No measured case had B, Si, P, a bare cluster or a C–C scission, and the error in an energy of formation grows with each atom."], "members": [{"member": "Ir(100)", "rev-vdW-DF2": 0.29, "r²SCAN+rVV10": 0.26, "optB88-vdW": 0.4, "RPBE": 0.24}, {"member": "Pt(111)", "rev-vdW-DF2": -0.87, "r²SCAN+rVV10": -0.86, "optB88-vdW": -0.88, "RPBE": -1.36}], "agreement": {"margin": 0.05, "all methods but RPBE": {"on_each_member's_sign": {"agree": 2, "disagree": 0}, "on_each_pair's_order": {"agree": 1, "disagree": 0}}, "all methods": {"on_each_member's_sign": {"agree": 2, "disagree": 0}, "on_each_pair's_order": {"agree": 1, "disagree": 0}}, "r²SCAN+rVV10 against rev-vdW-DF2": {"on_each_member's_sign": {"agree": 2, "disagree": 0}, "on_each_pair's_order": {"agree": 1, "disagree": 0}, "mean_difference": -0.01, "mean_absolute_difference_as_percent_of_the_mean_size": 3.4, "mean_absolute_difference_in_changes_between_members_as_percent_of_their_mean_size": 3.4}, "optB88-vdW against rev-vdW-DF2": {"on_each_member's_sign": {"agree": 2, "disagree": 0}, "on_each_pair's_order": {"agree": 1, "disagree": 0}, "mean_difference": 0.05, "mean_absolute_difference_as_percent_of_the_mean_size": 10.3, "mean_absolute_difference_in_changes_between_members_as_percent_of_their_mean_size": 10.3}, "RPBE against rev-vdW-DF2": {"on_each_member's_sign": {"agree": 2, "disagree": 0}, "on_each_pair's_order": {"agree": 1, "disagree": 0}, "mean_difference": -0.27, "mean_absolute_difference_as_percent_of_the_mean_size": 46.6, "mean_absolute_difference_in_changes_between_members_as_percent_of_their_mean_size": 37.9}}}, {"quantity": "the barrier, as the rise from the reactants to the highest of them, the top and the products, in eV", "methods_and_checks": ["Plane-wave PAW DFT. rev-vdW-DF2 made the structures and vibrations, from starts that learned potentials proposed, and r²SCAN+rVV10, optB88-vdW and RPBE are single points on those structures. optB88-vdW is close kin to rev-vdW-DF2, so their agreement shows little, and RPBE has no dispersion, so it binds large fragments too weakly. A star marks what is adsorbed. Each fragment is alone in its cell on a clean face, where a film that grows is crowded and rough. Energies are electronic, with no zero-point energy unless they say so. Against 15 barriers of small molecules on Ru, Rh, Ir and NiAl, derived from measurements (three are those of functionals that match molecular beams, one of them RPBE), the mean absolute error was 0.41 eV (46% of the mean size) in rev-vdW-DF2, 0.50 (55%) in r²SCAN+rVV10, 0.35 (39%) in optB88-vdW and 0.16 (18%) in RPBE. On average rev-vdW-DF2 put the 7 from the gas 0.56 eV (77%) too low, the 5 splittings on the surface 0.29 eV (31%) too low and the 3 recombinations 0.28 eV (22%) too high. In rev-vdW-DF2, 29 differences between them of over 0.2 eV (0.87 on average) were 58% off, and 86% had the right sign. So rev-vdW-DF2 missed our pass mark (0.2 eV and 25%, with differences under 50% off and 85% right in sign). RPBE met it. Trends between faces are barely tested. No measured case had a halogen, a precursor or a large ligand, or was on Mo or a silicide. No measured case had B, Si, P, a bare cluster or a C–C scission, and the error in an energy of formation grows with each atom."], "members": [{"member": "Ir(100)", "rev-vdW-DF2": 1.19, "r²SCAN+rVV10": 1.27, "optB88-vdW": 1.17, "RPBE": 1.05}, {"member": "Pt(111)", "rev-vdW-DF2": 0.75, "r²SCAN+rVV10": 0.77, "optB88-vdW": 0.75, "RPBE": 0.72}], "agreement": {"margin": 0.05, "all methods but RPBE": {"on_each_member's_sign": {"agree": 2, "disagree": 0}, "on_each_pair's_order": {"agree": 1, "disagree": 0}}, "all methods": {"on_each_member's_sign": {"agree": 2, "disagree": 0}, "on_each_pair's_order": {"agree": 1, "disagree": 0}}, "r²SCAN+rVV10 against rev-vdW-DF2": {"on_each_member's_sign": {"agree": 2, "disagree": 0}, "on_each_pair's_order": {"agree": 1, "disagree": 0}, "mean_difference": 0.05, "mean_absolute_difference_as_percent_of_the_mean_size": 5.2, "mean_absolute_difference_in_changes_between_members_as_percent_of_their_mean_size": 13.6}, "optB88-vdW against rev-vdW-DF2": {"on_each_member's_sign": {"agree": 2, "disagree": 0}, "on_each_pair's_order": {"agree": 1, "disagree": 0}, "mean_difference": -0.01, "mean_absolute_difference_as_percent_of_the_mean_size": 1.0, "mean_absolute_difference_in_changes_between_members_as_percent_of_their_mean_size": 4.5}, "RPBE against rev-vdW-DF2": {"on_each_member's_sign": {"agree": 2, "disagree": 0}, "on_each_pair's_order": {"agree": 1, "disagree": 0}, "mean_difference": -0.085, "mean_absolute_difference_as_percent_of_the_mean_size": 8.8, "mean_absolute_difference_in_changes_between_members_as_percent_of_their_mean_size": 25.0}}}]}